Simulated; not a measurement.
{"material": "amorphous SiO₂/largely crystalline HfO₂ with an oxide layer of 75% Pb and 25% Sm", "family": "dipole layers between amorphous silica and largely crystalline hafnia", "design": {"dopant": "Pb", "codopant": "Sm", "share": 25}, "added_cations_1e14_per_cm2": {"Pb": 5.44, "Sm": 1.81}, "method": "Learned potentials made this structure. NEP89 quenched the two films, and PET-MAD relaxed them, and then, with every mass set to 25 u, melted the middle of the stack at 5000 K, held it at 3200 K for 4.5 ps, cooled it to 1400 K in 9 ps and then to 100 K, and relaxed it. r²SCAN in our DFT code at 500 eV (PAW, Γ point, dipole correction) then relaxed it for up to 12 steps, towards 0.12 eV/Å. Atoms tagged 0 stayed where the potentials put them, and those tagged 2 moved as one body. The undoped stacks' and crystalline oxides' values were calculated beforehand in our DFT code, with the same PAW files. A threshold shift is the vacuum step of a blank, which is the same stack with a layer of HfO₂, less this stack's. The learned potential is poor for open 4f shells, so it melted Y in place of Sm, and only the DFT relaxation tells the two apart. There Sm is trivalent, with its 4f electrons held in the core, so their levels are left out of the gap.", "check_against_measurements": "This method missed its check: for six elements, differences between mean shifts were 0.32 V off, where 0.25 was allowed and predicting no change gives 0.44. That supports a large change's direction, and not its size. The other quantities are unchecked. No measured shift was compared for Pb. No measured shift was compared for Sm.", "limits": "There is no silicon channel, gate metal or fixed charge, and the layer was put at the interface by hand. The potentials have no explicit long-range electrostatics. PET-MAD's energies favour large dipoles more than r²SCAN's do, so it probably exaggerates differences between layers. The slab's free faces can set its gap. The melt's height is fixed by an assumed volume for each oxide, which the added thickness mostly repeats.", "note": "This is one small glass. Its step scatters from glass to glass by 0.6 to 1.2 V, depending on the layer, so only the mean of many is a prediction. A state's shares are as our DFT code divides it among the atoms, and another division would give other shares.", "caution": "Some of these results are doubtful; see the notes after them.", "zero_of_the_shifts": "The blank only adds HfO₂ to HfO₂, which should shift nothing, yet its vacuum step lies 0.26 ± 0.05 V from that of the stack with no layer, for an unknown cause. So the zero of these shifts is unsure by about that much, and those from the blank were mostly more negative than the measured ones.", "threshold_shift_of_all_cells_V": {"mean": -0.701, "standard_error": 0.072, "cells": 126, "mean_from_the_stack_with_no_layer": -0.436}, "r2SCAN": {"vacuum_step_hafnia_less_silica_eV": -0.513, "slab_gap_eV": 3.41, "highest_filled_state_shares": {"Si": 0.0, "O": 0.73, "Hf": 0.02, "Pb": 0.23, "Sm": 0.01}, "lowest_empty_state_shares": {"Si": 0.02, "O": 0.42, "Hf": 0.05, "Pb": 0.49, "Sm": 0.01}, "threshold_shift_V": -1.266, "largest_force_left_eV_per_angstrom": 0.06, "dopants": {"Pb": {"effective_coordination_number": 3.09, "oxygen_bond_angstrom": 2.295, "share_of_its_oxygens_on_Si": 0.13, "share_of_its_oxygens_on_Hf": 0.8}, "Sm": {"effective_coordination_number": 5.09, "oxygen_bond_angstrom": 2.309, "share_of_its_oxygens_on_Si": 0.0, "share_of_its_oxygens_on_Hf": 0.92}}, "Si_O_Si_bridges": 47, "oxygens_on_one_Si": 2, "O_O_bonds": 0}, "structure_from_the_learned_potentials": {"cell_angstrom": [10.5, 10.5, 30.0], "elements": "Si O O Si O O O O O O O O O O Si O O O O Si O Si O Si O O O Si O O Si O Si Si O O O O O Si O O Si Si Si Si Si O O O O O O Si Si O O O Si Si Si Si O O O O O O Si Si O O O O O Hf O O Hf Hf O O O Hf Hf O Hf O Hf O O Hf O O O O O O O O O O Hf Hf O Hf O Hf Hf Hf O O Hf O O O O O O O O Hf O O O O O O Hf O O Hf O Hf Hf O Hf O Hf Hf Hf O O O Pb O Pb O Sm Pb O Sm Pb O O Pb O O O Pb O", "tags": "01100000110010110111111101010010011001101110101111100110110000110000011012222112121222122211122222122121112111112111221112112121122211112221212211111111111111111", "positions_angstrom": [[5.218, 5.362, 8.154], [1.179, 5.973, 11.934], [7.927, 3.879, 9.456], [4.324, 3.213, 6.265], [1.137, 1.319, 6.081], [6.629, 0.207, 6.284], [0.399, 10.289, 8.235], [4.559, 6.758, 7.595], [1.67, 5.235, 9.494], [2.637, 1.082, 12.706], [2.836, 3.386, 5.623], [2.194, 7.564, 6.811], [0.904, 7.91, 9.951], [7.838, 1.337, 8.401], [1.437, 3.594, 9.375], [9.691, 5.868, 10.218], [4.456, 1.588, 6.394], [9.231, 9.262, 10.166], [5.652, 6.891, 12.042], [9.171, 1.534, 12.17], [5.378, 5.435, 9.769], [4.451, 9.788, 9.545], [3.84, 0.313, 10.623], [6.353, 2.608, 12.04], [0.028, 6.51, 5.663], [9.214, 10.485, 12.583], [10.154, 7.907, 7.816], [0.776, 6.342, 10.391], [5.563, 3.87, 5.389], [4.366, 4.037, 7.688], [1.713, 2.365, 12.214], [4.326, 9.26, 6.443], [7.028, 4.199, 6.091], [9.316, 4.666, 9.19], [9.684, 7.913, 12.519], [3.38, 8.829, 8.807], [7.637, 2.713, 6.299], [5.489, 8.775, 10.247], [5.163, 1.68, 12.649], [1.472, 2.885, 6.36], [3.649, 5.266, 11.741], [7.294, 8.911, 12.074], [5.77, 8.508, 11.812], [0.607, 7.782, 6.493], [2.408, 5.266, 12.793], [0.201, 0.11, 6.614], [8.893, 9.078, 11.794], [6.03, 4.211, 12.088], [0.126, 2.136, 12.579], [7.828, 2.333, 12.766], [4.747, 9.527, 12.654], [1.792, 2.91, 7.951], [9.182, 0.542, 6.302], [5.193, 5.458, 11.387], [7.828, 2.26, 9.683], [9.522, 5.233, 7.712], [6.443, 2.107, 10.503], [1.994, 2.728, 10.64], [10.381, 8.952, 9.048], [7.81, 1.194, 6.799], [5.103, 0.162, 6.835], [3.623, 8.076, 7.382], [10.34, 3.452, 9.433], [9.007, 1.645, 10.586], [5.194, 0.178, 8.443], [0.514, 9.245, 5.779], [6.644, 5.122, 7.386], [0.252, 3.848, 5.887], [9.777, 5.136, 6.125], [4.103, 0.494, 12.214], [2.104, 3.669, 13.077], [8.309, 4.967, 5.403], [5.892, 2.512, 20.059], [5.446, 8.507, 22.786], [5.447, 5.788, 22.602], [1.949, 7.043, 24.183], [1.948, 5.789, 22.602], [7.173, 10.139, 20.841], [8.818, 6.05, 20.437], [5.444, 1.787, 24.175], [0.276, 9.66, 16.9], [3.694, 0.494, 24.54], [0.395, 1.706, 20.428], [7.195, 9.625, 23.072], [0.196, 4.38, 23.089], [1.943, 3.262, 22.793], [0.441, 8.53, 18.789], [7.193, 2.935, 24.609], [8.943, 1.788, 24.178], [8.946, 3.266, 22.796], [8.407, 7.068, 15.387], [6.169, 0.449, 16.909], [5.905, 2.389, 17.531], [7.195, 8.189, 24.606], [1.939, 0.539, 22.588], [8.95, 5.794, 22.608], [8.943, 0.54, 22.589], [1.948, 8.51, 22.785], [1.756, 4.368, 19.038], [0.194, 2.934, 24.611], [5.444, 0.537, 22.588], [10.313, 7.21, 17.472], [3.696, 4.377, 23.082], [2.019, 0.414, 20.495], [0.106, 4.6, 20.992], [5.614, 5.983, 20.491], [3.698, 8.191, 24.604], [1.742, 5.836, 20.424], [6.998, 8.596, 19.224], [0.027, 3.245, 19.217], [9.101, 4.665, 18.87], [2.209, 7.332, 19.14], [5.447, 7.041, 24.184], [5.16, 7.65, 19.476], [3.236, 3.537, 16.758], [3.713, 5.057, 20.811], [7.193, 0.493, 24.544], [3.699, 5.746, 24.557], [5.622, 4.917, 18.779], [0.02, 7.104, 20.312], [5.498, 10.268, 18.797], [3.697, 9.626, 23.068], [7.248, 4.655, 20.856], [7.814, 4.069, 16.803], [7.197, 5.746, 24.562], [8.974, 9.503, 18.978], [8.947, 8.512, 22.794], [0.26, 9.733, 20.878], [9.095, 0.458, 20.416], [5.446, 3.262, 22.79], [0.204, 5.747, 24.565], [1.943, 1.787, 24.176], [0.248, 2.342, 17.462], [5.233, 0.757, 20.497], [7.156, 3.521, 18.778], [7.953, 6.864, 18.6], [0.198, 9.628, 23.07], [0.191, 0.493, 24.545], [8.949, 7.044, 24.19], [8.892, 5.859, 16.946], [7.196, 4.38, 23.087], [4.725, 0.724, 15.683], [3.694, 2.935, 24.606], [0.201, 8.19, 24.604], [9.246, 2.671, 15.709], [2.034, 9.981, 18.716], [1.728, 0.775, 16.69], [3.397, 1.746, 19.973], [8.817, 9.102, 16.281], [3.785, 8.405, 17.95], [2.628, 5.949, 14.191], [3.912, 3.53, 18.846], [1.962, 5.516, 16.301], [8.584, 2.098, 19.368], [7.958, 0.633, 16.042], [9.164, 6.058, 13.535], [7.247, 7.3, 20.92], [3.702, 9.873, 21.028], [10.315, 4.955, 15.802], [4.873, 2.992, 15.442], [6.834, 8.96, 17.191]]}, "structure_after_r2SCAN": {"cell_angstrom": [10.5, 10.5, 30.0], "elements": "Si O O Si O O O O O O O O O O Si O O O O Si O Si O Si O O O Si O O Si O Si Si O O O O O Si O O Si Si Si Si Si O O O O O O Si Si O O O Si Si Si Si O O O O O O Si Si O O O O O Hf O O Hf Hf O O O Hf Hf O Hf O Hf O O Hf O O O O O O O O O O Hf Hf O Hf O Hf Hf Hf O O Hf O O O O O O O O Hf O O O O O O Hf O O Hf O Hf Hf O Hf O Hf Hf Hf O O O Pb O Pb O Sm Pb O Sm Pb O O Pb O O O Pb O", "tags": "01100000110010110111111101010010011001101110101111100110110000110000011012222112121222122211122222122121112111112111221112112121122211112221212211111111111111111", "positions_angstrom": [[5.218, 5.362, 8.154], [1.204, 6.026, 11.881], [7.959, 3.887, 9.449], [4.324, 3.213, 6.265], [1.137, 1.319, 6.081], [6.629, 0.207, 6.284], [0.399, 10.289, 8.235], [4.559, 6.758, 7.595], [1.68, 5.283, 9.428], [2.673, 1.177, 12.694], [2.836, 3.386, 5.623], [2.194, 7.564, 6.811], [0.924, 7.947, 9.929], [7.838, 1.337, 8.401], [1.467, 3.637, 9.364], [9.707, 5.919, 10.192], [4.456, 1.588, 6.394], [9.256, 9.302, 10.182], [5.654, 6.944, 12.043], [9.195, 1.621, 12.151], [5.427, 5.487, 9.747], [4.444, 9.801, 9.551], [3.841, 0.328, 10.632], [6.378, 2.686, 12.0], [0.028, 6.51, 5.663], [9.167, 10.58, 12.649], [10.154, 7.907, 7.816], [0.796, 6.375, 10.353], [5.563, 3.87, 5.389], [4.366, 4.037, 7.688], [1.759, 2.456, 12.201], [4.326, 9.26, 6.443], [7.028, 4.199, 6.091], [9.338, 4.687, 9.199], [9.764, 8.07, 12.582], [3.38, 8.829, 8.807], [7.637, 2.713, 6.299], [5.496, 8.812, 10.26], [5.196, 1.757, 12.603], [1.472, 2.885, 6.36], [3.663, 5.287, 11.636], [7.327, 8.945, 12.066], [5.788, 8.562, 11.824], [0.607, 7.782, 6.493], [2.45, 5.357, 12.721], [0.201, 0.11, 6.614], [8.926, 9.159, 11.811], [6.062, 4.285, 12.041], [0.168, 2.196, 12.517], [7.87, 2.461, 12.692], [4.791, 9.603, 12.664], [1.792, 2.91, 7.951], [9.182, 0.542, 6.302], [5.214, 5.52, 11.36], [7.845, 2.271, 9.674], [9.522, 5.233, 7.712], [6.452, 2.146, 10.475], [2.064, 2.806, 10.628], [10.381, 8.952, 9.048], [7.81, 1.194, 6.799], [5.103, 0.162, 6.835], [3.623, 8.076, 7.382], [10.373, 3.488, 9.473], [9.023, 1.629, 10.564], [5.194, 0.178, 8.443], [0.514, 9.245, 5.779], [6.644, 5.122, 7.386], [0.252, 3.848, 5.887], [9.777, 5.136, 6.125], [4.133, 0.569, 12.217], [2.114, 3.774, 13.066], [8.309, 4.967, 5.403], [5.788, 3.208, 19.797], [5.354, 9.279, 22.532], [5.355, 6.56, 22.348], [1.857, 7.815, 23.929], [1.856, 6.561, 22.348], [7.076, 10.872, 20.595], [8.73, 6.775, 20.193], [5.352, 2.559, 23.921], [0.043, 10.44, 16.563], [3.602, 1.266, 24.286], [0.318, 2.431, 20.186], [7.103, 10.397, 22.818], [0.104, 5.152, 22.835], [1.851, 4.035, 22.539], [0.268, 9.264, 18.38], [7.1, 3.707, 24.355], [8.85, 2.56, 23.923], [8.853, 4.038, 22.542], [8.074, 7.521, 15.119], [6.103, 1.13, 16.627], [5.83, 3.071, 17.253], [7.102, 8.961, 24.351], [1.847, 1.311, 22.334], [8.857, 6.566, 22.354], [8.85, 1.312, 22.334], [1.855, 9.282, 22.531], [1.617, 5.15, 18.755], [0.101, 3.706, 24.357], [5.352, 1.309, 22.333], [10.182, 7.954, 17.026], [3.603, 5.149, 22.828], [1.912, 1.089, 20.233], [0.014, 5.368, 20.738], [5.534, 6.726, 20.218], [3.605, 8.963, 24.35], [1.637, 6.615, 20.137], [6.958, 9.327, 18.936], [-0.074, 3.97, 18.996], [8.989, 5.368, 18.633], [2.091, 8.072, 18.805], [5.354, 7.813, 23.93], [5.104, 8.36, 19.141], [3.08, 4.132, 16.47], [3.617, 5.845, 20.524], [7.1, 1.265, 24.29], [3.607, 6.518, 24.302], [5.595, 5.64, 18.516], [-0.097, 7.842, 19.938], [5.465, 10.958, 18.524], [3.604, 10.398, 22.814], [7.153, 5.389, 20.62], [7.788, 4.684, 16.553], [7.104, 6.518, 24.308], [8.912, 10.218, 18.811], [8.854, 9.284, 22.54], [0.173, 10.471, 20.676], [9.018, 1.183, 20.2], [5.354, 4.034, 22.536], [0.112, 6.519, 24.311], [1.85, 2.559, 23.922], [0.196, 3.076, 17.252], [5.146, 1.439, 20.233], [7.071, 4.196, 18.533], [7.89, 7.568, 18.34], [0.105, 10.4, 22.816], [0.099, 1.265, 24.291], [8.856, 7.816, 23.936], [8.748, 6.55, 16.721], [7.103, 5.152, 22.833], [4.584, 1.31, 15.481], [3.601, 3.707, 24.351], [0.108, 8.962, 24.35], [9.192, 3.294, 15.493], [1.851, 10.72, 18.404], [1.616, 1.49, 16.393], [3.306, 2.406, 19.72], [8.72, 9.75, 15.568], [3.69, 9.135, 17.662], [2.794, 6.122, 14.041], [3.812, 4.237, 18.596], [1.859, 6.118, 16.078], [8.507, 2.807, 19.13], [7.793, 1.35, 15.599], [8.948, 6.237, 13.492], [7.165, 8.044, 20.639], [3.604, 10.567, 20.758], [10.199, 5.66, 15.45], [4.725, 3.602, 15.171], [6.888, 9.686, 16.885]]}, "notes_on_the_results": {"known_limit": "Where our DFT code holds a lanthanide's 4f shell in the core, it uses pslibrary's PAW files with an added f projector. That projector was set by agreement with VASP, so a repeat in VASP isn't wholly independent. "}, "run_times": ["melt and quench of 2 cells with the learned potential PET-MAD, 64 runs (161 atoms): 2,015 to 6,331 s each on 4 vCPUs (AMD EPYC, Intel Xeon).", "r²SCAN relaxation in our DFT code, 127 runs (161 atoms): 126 to 974 s each on 16 vCPUs (AMD EPYC, Intel Xeon).", "HSE06 single point in our DFT code, 4 runs (161 atoms): 677 to 1,255 s each on 16 vCPUs (AMD EPYC, Intel Xeon)."]}